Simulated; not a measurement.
{"series": "Ions by the loss of Cl from SiClₙ(NH2), in the gas", "what_changes": "the number of Cl ligands, n", "about": "These values are gathered from the members' own records, and the series may have further members that aren't given here. A pair of members is compared in the methods that have both. The methods disagree on it if two put it in opposite orders, each by more than any stated margin, and it's otherwise too close to tell if one is within that margin. Signs are counted likewise. A percentage is null where the mean size is within the margin. Agreement between methods doesn't show that they're right.", "quantities": [{"quantity": "the threshold at 0 K of dissociative attachment, with the electron on what is lost, in eV", "methods_and_checks": ["A threshold is the least energy that an electron has to bring for the parts at rest, with no barrier or resonance calculated, and a negative one means that the step gives out energy. Single points in PySCF, in a triple-zeta basis with diffuse functions (quadruple zeta for CCSD(T)), on ωB97X-D3(BJ) structures, with a shared spin–orbit shift and, unless the value is vertical, zero-point energy. A member may never have been made. Each ion has the lowest form that any start reached. Other isomers weren't searched for, and may lie lower. Thresholds of attachment aren't checked against measurements."], "members": [{"member": "e⁻ + SiCl(NH2) → Si(NH2) + Cl⁻", "ωB97M-V": 1.02, "PBE0-D3(BJ)": 0.93, "r²SCAN-D4": 0.9, "B2GP-PLYP-D3(BJ)": 0.94, "CCSD(T)": 0.95}, {"member": "e⁻ + SiCl2(NH2) → SiCl(NH2) + Cl⁻", "ωB97M-V": -1.0, "PBE0-D3(BJ)": -0.66, "r²SCAN-D4": -0.57, "B2GP-PLYP-D3(BJ)": -0.81, "CCSD(T)": -0.88}, {"member": "e⁻ + SiCl3(NH2) → SiCl2(NH2) + Cl⁻", "ωB97M-V": 1.25, "PBE0-D3(BJ)": 1.12, "r²SCAN-D4": 1.04, "B2GP-PLYP-D3(BJ)": 1.17, "CCSD(T)": 1.24}], "agreement": {"margin": 0.05, "all methods": {"on_each_member's_sign": {"agree": 3, "disagree": 0}, "on_each_pair's_order": {"agree": 3, "disagree": 0}}, "PBE0-D3(BJ) against ωB97M-V": {"on_each_member's_sign": {"agree": 3, "disagree": 0}, "on_each_pair's_order": {"agree": 3, "disagree": 0}, "mean_difference": 0.04, "mean_absolute_difference_as_percent_of_the_mean_size": 17.1, "mean_absolute_difference_in_changes_between_members_as_percent_of_their_mean_size": 20.9}, "r²SCAN-D4 against ωB97M-V": {"on_each_member's_sign": {"agree": 3, "disagree": 0}, "on_each_pair's_order": {"agree": 3, "disagree": 0}, "mean_difference": 0.0333, "mean_absolute_difference_as_percent_of_the_mean_size": 23.2, "mean_absolute_difference_in_changes_between_members_as_percent_of_their_mean_size": 28.4}, "B2GP-PLYP-D3(BJ) against ωB97M-V": {"on_each_member's_sign": {"agree": 3, "disagree": 0}, "on_each_pair's_order": {"agree": 3, "disagree": 0}, "mean_difference": 0.01, "mean_absolute_difference_as_percent_of_the_mean_size": 10.7, "mean_absolute_difference_in_changes_between_members_as_percent_of_their_mean_size": 12.0}, "CCSD(T) against ωB97M-V": {"on_each_member's_sign": {"agree": 3, "disagree": 0}, "on_each_pair's_order": {"agree": 3, "disagree": 0}, "mean_difference": 0.0133, "mean_absolute_difference_as_percent_of_the_mean_size": 6.1, "mean_absolute_difference_in_changes_between_members_as_percent_of_their_mean_size": 8.4}}}, {"quantity": "the threshold at 0 K of dissociative ionisation, in eV", "methods_and_checks": ["A threshold is the least energy that an electron has to bring for the parts at rest, with no barrier or resonance calculated, and a negative one means that the step gives out energy. Single points in PySCF, in a triple-zeta basis with diffuse functions (quadruple zeta for CCSD(T)), on ωB97X-D3(BJ) structures, with a shared spin–orbit shift and, unless the value is vertical, zero-point energy. A member may never have been made. Each ion has the lowest form that any start reached. Other isomers weren't searched for, and may lie lower. The check that follows covers only the members that are marked as within it. On 16 measured thresholds of dissociative ionisation (of halomethanes, three hydrides and three carbonyls), ωB97M-V is off by a mean of 0.25 eV (2.1%), which passes the limit of 3% that was set beforehand, as do its trends."], "members": [{"member": "e⁻ + SiCl(NH2) → Si(NH2)⁺ + Cl + 2 e⁻", "ωB97M-V": 11.24, "PBE0-D3(BJ)": 11.42, "r²SCAN-D4": 11.5, "B2GP-PLYP-D3(BJ)": 11.24, "CCSD(T)": 11.3}, {"member": "e⁻ + SiCl2(NH2) → SiCl(NH2)⁺ + Cl + 2 e⁻", "ωB97M-V": 11.6, "PBE0-D3(BJ)": 11.69, "r²SCAN-D4": 11.71, "B2GP-PLYP-D3(BJ)": 11.57, "CCSD(T)": 11.65}, {"member": "e⁻ + SiCl3(NH2) → SiCl2(NH2)⁺ + Cl + 2 e⁻", "ωB97M-V": 11.71, "PBE0-D3(BJ)": 11.72, "r²SCAN-D4": 11.72, "B2GP-PLYP-D3(BJ)": 11.64, "CCSD(T)": 11.73}], "agreement": {"margin": 0.05, "all methods": {"on_each_member's_sign": {"agree": 3, "disagree": 0}, "on_each_pair's_order": {"agree": 2, "disagree": 0, "too_close_to_tell": 1}}, "PBE0-D3(BJ) against ωB97M-V": {"on_each_member's_sign": {"agree": 3, "disagree": 0}, "on_each_pair's_order": {"agree": 2, "disagree": 0, "too_close_to_tell": 1}, "mean_difference": 0.0933, "mean_absolute_difference_as_percent_of_the_mean_size": 0.8, "mean_absolute_difference_in_changes_between_members_as_percent_of_their_mean_size": 36.2}, "r²SCAN-D4 against ωB97M-V": {"on_each_member's_sign": {"agree": 3, "disagree": 0}, "on_each_pair's_order": {"agree": 2, "disagree": 0, "too_close_to_tell": 1}, "mean_difference": 0.127, "mean_absolute_difference_as_percent_of_the_mean_size": 1.1, "mean_absolute_difference_in_changes_between_members_as_percent_of_their_mean_size": 53.2}, "B2GP-PLYP-D3(BJ) against ωB97M-V": {"on_each_member's_sign": {"agree": 3, "disagree": 0}, "on_each_pair's_order": {"agree": 3, "disagree": 0}, "mean_difference": -0.0333, "mean_absolute_difference_as_percent_of_the_mean_size": 0.3, "mean_absolute_difference_in_changes_between_members_as_percent_of_their_mean_size": 14.9}, "CCSD(T) against ωB97M-V": {"on_each_member's_sign": {"agree": 3, "disagree": 0}, "on_each_pair's_order": {"agree": 3, "disagree": 0}, "mean_difference": 0.0433, "mean_absolute_difference_as_percent_of_the_mean_size": 0.4, "mean_absolute_difference_in_changes_between_members_as_percent_of_their_mean_size": 8.5}}}, {"quantity": "the threshold at 0 K of dissociative attachment, with the electron on what remains, in eV", "methods_and_checks": ["A threshold is the least energy that an electron has to bring for the parts at rest, with no barrier or resonance calculated, and a negative one means that the step gives out energy. Single points in PySCF, in a triple-zeta basis with diffuse functions (quadruple zeta for CCSD(T)), on ωB97X-D3(BJ) structures, with a shared spin–orbit shift and, unless the value is vertical, zero-point energy. A member may never have been made. Each ion has the lowest form that any start reached. Other isomers weren't searched for, and may lie lower. Thresholds of attachment aren't checked against measurements."], "members": [{"member": "e⁻ + SiCl(NH2) → Si(NH2)⁻ + Cl", "note": "The singlet of Si(NH2)⁻ lies too close to its triplet to be sure of its spin.", "ωB97M-V": 4.68, "PBE0-D3(BJ)": 4.35, "r²SCAN-D4": 4.3, "B2GP-PLYP-D3(BJ)": 4.5, "CCSD(T)": 4.44}, {"member": "e⁻ + SiCl2(NH2) → SiCl(NH2)⁻ + Cl", "ωB97M-V": 2.51, "PBE0-D3(BJ)": 2.58, "r²SCAN-D4": 2.68, "B2GP-PLYP-D3(BJ)": 2.55, "CCSD(T)": 2.48}, {"member": "e⁻ + SiCl3(NH2) → SiCl2(NH2)⁻ + Cl", "ωB97M-V": 2.49, "PBE0-D3(BJ)": 2.54, "r²SCAN-D4": 2.61, "B2GP-PLYP-D3(BJ)": 2.52, "CCSD(T)": 2.51}], "agreement": {"margin": 0.05, "all methods": {"on_each_member's_sign": {"agree": 3, "disagree": 0}, "on_each_pair's_order": {"agree": 2, "disagree": 0, "too_close_to_tell": 1}}, "PBE0-D3(BJ) against ωB97M-V": {"on_each_member's_sign": {"agree": 3, "disagree": 0}, "on_each_pair's_order": {"agree": 2, "disagree": 0, "too_close_to_tell": 1}, "mean_difference": -0.07, "mean_absolute_difference_as_percent_of_the_mean_size": 4.6, "mean_absolute_difference_in_changes_between_members_as_percent_of_their_mean_size": 18.3}, "r²SCAN-D4 against ωB97M-V": {"on_each_member's_sign": {"agree": 3, "disagree": 0}, "on_each_pair's_order": {"agree": 2, "disagree": 0, "too_close_to_tell": 1}, "mean_difference": -0.03, "mean_absolute_difference_as_percent_of_the_mean_size": 6.9, "mean_absolute_difference_in_changes_between_members_as_percent_of_their_mean_size": 25.1}, "B2GP-PLYP-D3(BJ) against ωB97M-V": {"on_each_member's_sign": {"agree": 3, "disagree": 0}, "on_each_pair's_order": {"agree": 2, "disagree": 0, "too_close_to_tell": 1}, "mean_difference": -0.0367, "mean_absolute_difference_as_percent_of_the_mean_size": 2.6, "mean_absolute_difference_in_changes_between_members_as_percent_of_their_mean_size": 10.0}, "CCSD(T) against ωB97M-V": {"on_each_member's_sign": {"agree": 3, "disagree": 0}, "on_each_pair's_order": {"agree": 2, "disagree": 0, "too_close_to_tell": 1}, "mean_difference": -0.0833, "mean_absolute_difference_as_percent_of_the_mean_size": 3.0, "mean_absolute_difference_in_changes_between_members_as_percent_of_their_mean_size": 11.9}}}]}